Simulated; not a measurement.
{"formula": "ScInCl4", "space_group": "Pbcn", "property": "electric field gradients and quadrupole couplings", "method": {"name": "r²SCAN+rVV10", "program": "dft", "known_error": "In our tests on 74 crystals, 83 quadrupole couplings of various elements lay typically 10% from the measured ones, and within 25% four times in five, though small ones can be far off."}, "notes": ["The gradients are for atoms at rest. Vzz is the tensor's principal value of largest size. A coupling is the size of eQVzz/h, for the isotope's tabulated quadrupole moment Q (Stone, IAEA, INDC(NDS)-0833, 2021). A site's number counts its element's sites in the structure's order.", "Spin–orbit coupling is left out, which can move the gradients at and beside In. In our tests it moved some heavy elements' by next to nothing, and Bi's in Bi₂Se₃ by over half.", "The remaining notes are on the crystal's structure and ground state.", "The gap of a halide in r²SCAN+rVV10 is typically 25 to 35% too narrow, by our tests."], "values": {"sites": {"Sc": {"Vzz_1e21_V_per_m2": 0.75, "asymmetry": 0.12, "isotope": "45Sc", "quadrupole_coupling_size_MHz": 3.98, "highest_NQR_line_MHz": 0.851}, "In": {"Vzz_1e21_V_per_m2": 3.6, "asymmetry": 0.72, "isotope": "115In", "quadrupole_coupling_size_MHz": 67.1, "highest_NQR_line_MHz": 10.7}, "Cl1": {"Vzz_1e21_V_per_m2": -5.67, "asymmetry": 0.17, "Vzz_axis": "at 88° to its shortest bond (to Sc)", "isotope": "35Cl", "quadrupole_coupling_size_MHz": 11.2, "highest_NQR_line_MHz": 5.63}, "Cl2": {"Vzz_1e21_V_per_m2": -4.35, "asymmetry": 0.69, "Vzz_axis": "at 86° to its shortest bond (to Sc)", "isotope": "35Cl", "quadrupole_coupling_size_MHz": 8.59, "highest_NQR_line_MHz": 4.63}}}, "structure": {"cell": {"a": 7.387, "b": 15.811, "c": 6.329}, "sites": [["Sc", "4c", 0, 0.0691, 0.25], ["In", "4c", 0, 0.3283, 0.25], ["Cl", "8d", 0.1877, 0.0475, 0.5733], ["Cl", "8d", 0.2068, 0.1761, 0.1206]], "relaxed_in": "r²SCAN+rVV10", "starting_structure": "a guess, made by putting other elements into another crystal's structure, and relaxing or resizing it with learned potentials"}, "ground_state": {"method": "r²SCAN+rVV10", "program": "dft", "energy_above_hull_meV_per_atom": 28, "magnetic_order": "none"}, "notes_on_the_results": {"notes": ["By Löwdin's projections, Cl1's p orbital along the axis of Vzz holds 1.89 electrons, and the two across it 1.79 each on average; Cl2's p orbital along the axis of Vzz holds 1.89 electrons, and the two across it 1.78 each on average. These counts move charge from anions to cations, so they compare only between sites with like neighbours, and to about 0.03 electron. In our tests an imbalance of under 0.2 electron followed the gradient poorly."]}, "run_times": {"this_property": ["r²SCAN+rVV10 single point with electric field gradients (24 atoms, 60 k-points): 19 s on 16 vCPUs (Intel Xeon).", "r²SCAN+rVV10 single point (24 atoms, 60 k-points): 25 s on 16 vCPUs (Intel Xeon).", "Together these used 12 vCPU-minutes."]}}